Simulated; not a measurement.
{"molecule": "NH3", "what": "The cross section and rate for the ionisation of ammonia by electrons, with its polarisability, in the gas", "formula": "H3N", "about": "Each species is calculated as one molecule in vacuum, in its lowest form found. Molecules are chosen to fill series, and some have never been made.", "series": ["The ions of the primary amines RNH2, in the gas", "The ions of alkylamines, in the gas", "The ions of MH3, in the gas", "The ions of NH2X, in the gas", "The ions of NX3, in the gas", "The ions of NHₙ, in the gas", "The ions of NH₃₋ₙFₙ, in the gas", "The ions of NH₃₋ₙClₙ, in the gas", "The ions of NH₃₋ₙBrₙ, in the gas", "The ions of NH₃₋ₙIₙ, in the gas"], "method": {"structure": "The lowest form found of the neutral, a singlet, from starts that the learned potential OrbMol-v2 proposed. It was relaxed in ωB97X-D3(BJ), in PySCF.", "cross_section": "The binary-encounter-Bethe (BEB) model of Kim and Rudd (Phys. Rev. A 50, 3954), a formula with no fitted constant, on the binding and kinetic energies of Hartree–Fock orbitals from PySCF 2.15.1. Those are in def2-TZVP. The level with the largest share (100%) of the orbital that ωB97X-D3(BJ)'s ion lacks is moved to ωB97M-V's vertical ionisation energy, as is any that lies above that, and the others keep Hartree–Fock's energies, which are often too deep. The rates depend strongly on those levels, so they're rougher than the peak. It's the total over all the ions that a collision gives, but leaves out excitation followed by autoionisation. Orbitals of like energies are listed together.", "on_G₀W₀'s_levels": "The same sum, on ωB97X-D3(BJ)'s orbitals in that basis, with their binding energies from PySCF's G₀W₀ (density-fitted, by analytic continuation), and with no level moved. Each estimates a band of the photoelectron spectrum, without spin–orbit coupling, though beyond about 20 eV a real band often breaks up into satellites. Levels that DFT puts deeper than 40 eV only keep DFT's energies, and are marked so. A level's make-up is Löwdin's, in the free atoms' orbitals.", "dipole_and_polarisability": "ωB97M-V without its VV10 term, in PySCF, with all electrons in x2c-TZVPPall and diffuse functions. The polarisability is the electronic part alone, from the dipole in small static fields."}, "checks_against_measurements": ["On 13 measured peak cross sections of main-group molecules (etchants, CO2 and halides of Si, Ga, Ge and Sn), BEB on Hartree–Fock's levels is off by a mean of 1.54 Å² (20.6%), and it misses the limits that were set beforehand (20% in values, 50% in their differences, and 85% of those with the right sign). Its mean signed error is -9.8%, and its largest is 3.71 Å². Its differences between related molecules are 38% off, and 10 of the 11 that are clearly not zero have the right sign. On those 13, BEB on G₀W₀'s levels is off by 22.7%, and misses the limits too. On 7 more (alcohols, oxides of nitrogen and C2H2), which are too few to judge, the two are off by 12.5% and 20.6%, or 16.1% and 19.5% with a rough value for SiMe4.", "The rates, and the cross sections away from the peak, aren't checked.", "On 240 measured photoelectron bands up to 20 eV, of 50 small closed-shell molecules with no metal (matched in order), G₀W₀ is off by a mean of 0.24 eV (1.6%) and at most 1.0 eV, which passes the limit of 3% that was set beforehand. On 58 measured first bands of closed shells, many with heavy atoms, G₀W₀ is off by a mean of 0.15 eV (1.3%) and at most 0.5 eV, which passes the limit of 3% that was set beforehand. Radicals' aren't checked.", "On 16 measured polarisabilities (of hydrides, halides, three metallocenes and OsO4), ωB97M-V is off by a mean of 0.31 Å³ (3.6%), which passes the limit of 6% that was set beforehand, as do its trends. Its mean signed error is -2.2%, and its largest is 0.93 Å³. Its differences between related molecules are 11% off, and 23 of the 23 that are clearly not zero have the right sign."], "vertical_ionisation_energy_eV": {"ωB97M-V": 10.88, "PBE0-D3(BJ)": 10.77, "r²SCAN-D4": 10.7, "B2GP-PLYP-D3(BJ)": 10.81, "CCSD(T)": 10.89}, "Hartree–Fock_orbitals_[binding_eV,kinetic_eV,electrons]": [[11.6, 42.4, 2, "moved to the ionisation energy"], [17.1, 35.5, 4], [31.0, 48.7, 2], [422.8, 601.9, 2]], "BEB_cross_section_Å²": {"12 eV": 0.102, "15 eV": 0.378, "20 eV": 0.945, "30 eV": 1.93, "50 eV": 2.82, "70 eV": 3.06, "100 eV": 3.03, "200 eV": 2.46, "500 eV": 1.47, "1000 eV": 0.894}, "its_peak": {"eV": 80, "Å²": 3.08}, "BEB_rate_coefficient_for_Maxwellian_electrons_m³_per_s": {"kT = 2 eV": {"value": 5.7e-17, "with_the_methods'_highest_and_lowest_ionisation_energies": [5.7e-17, 6.4e-17]}, "kT = 3 eV": {"value": 5e-16, "with_the_methods'_highest_and_lowest_ionisation_energies": [5e-16, 5.4e-16]}, "kT = 5 eV": {"value": 3.5e-15, "with_the_methods'_highest_and_lowest_ionisation_energies": [3.5e-15, 3.6e-15]}, "kT = 10 eV": {"value": 1.9e-14, "with_the_methods'_highest_and_lowest_ionisation_energies": [1.9e-14, 2e-14]}}, "on_G₀W₀'s_levels": {"G₀W₀_levels_[binding_eV,kinetic_eV,electrons,make-up]": [[10.9, 43.3, 2, "91% N 2p"], [16.6, 36.2, 4, "64% N 2p, 33% H 1s"], [27.7, 49.5, 2, "59% N 2s, 37% H 1s"], [391.4, 601.4, 2, "100% N 1s", "DFT's"]], "BEB_cross_section_Å²": {"12 eV": 0.103, "15 eV": 0.378, "20 eV": 0.989, "30 eV": 2.01, "50 eV": 2.94, "70 eV": 3.18, "100 eV": 3.15, "200 eV": 2.55, "500 eV": 1.52, "1000 eV": 0.925}, "its_peak": {"eV": 80, "Å²": 3.2}, "BEB_rate_coefficient_for_Maxwellian_electrons_m³_per_s": {"kT = 2 eV": 5.8e-17, "kT = 3 eV": 5.1e-16, "kT = 5 eV": 3.6e-15, "kT = 10 eV": 2e-14}, "agreement": "Its first level, at 10.86 eV, is within 1% of ωB97M-V's vertical ionisation energy. Its peak is 4% above that on Hartree–Fock's levels, and its rate at kT = 3 eV is 3% above theirs."}, "in_ωB97M-V": {"dipole_moment_D": 1.52, "mean_polarisability_Å³": 2.07}, "atoms_in_ωB97X-D3(BJ)_Å": "N 0.000 0.000 0.000; H 0.787 -0.512 -0.382; H 0.268 0.976 0.043; H -0.132 -0.318 0.953", "run_times": ["ωB97X-D3(BJ) relaxations of a neutral species, with its vibrations, and its single points in four functionals and with spin–orbit coupling, and its ions at that structure, its Hartree–Fock orbitals and its dipole in small fields, in PySCF (4 atoms): 23 s on 4 vCPUs (AMD EPYC).", "ωB97X-D3(BJ) single points of a neutral and its cation, with the neutral's Hartree–Fock orbitals and G0W0 levels, in PySCF (4 atoms): 7 s on 4 vCPUs (AMD EPYC)."]}